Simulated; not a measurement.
{"formula": "RbYSe2", "space_group": "P6_3/mmc", "property": "spin–orbit splittings at the band edges", "method": {"name": "r²SCAN with spin–orbit coupling", "program": "dft", "known_error": "In our tests on 11 semiconductors with no atom heavier than tellurium, r²SCAN's split-off energies were typically 5% under the measured ones (in Carrier and Wei, arXiv:cond-mat/0403409), while its gaps are usually too narrow, and its spin splittings have had only one test against measurement (Sakano et al., arXiv:1205.3005)."}, "notes": ["The bands, and so the gap, were made self-consistent with spin–orbit coupling, with no atom moved.", "The crystal has an inversion, which with time reversal keeps every level twofold, so no band's spins are split.", "The remaining notes are on the crystal's structure and ground state.", "The gap in r²SCAN+rVV10 is typically 20 to 30% too narrow, by our tests."], "structure": {"cell": {"a": 4.195, "c": 15.813}, "sites": [["Rb", "2c", "1/3", "2/3", 0.25], ["Y", "2a", 0, 0, 0], ["Se", "4f", "1/3", "2/3", 0.5989]], "relaxed_in": "r²SCAN+rVV10", "starting_structure": "a calculated one from the Alexandria database"}, "values": {"r²SCAN_gap_without_the_coupling_eV": 2.37, "r²SCAN_gap_with_the_coupling_eV": 2.23, "valence_top_at": "Γ", "conduction_bottom_at": "M", "valence_spin_splitting_meV": 0, "valence_spin_splitting_coefficient_α_eV_Å": 0, "conduction_spin_splitting_meV": 0, "conduction_spin_splitting_coefficient_α_eV_Å": 0}, "ground_state": {"method": "r²SCAN+rVV10", "program": "dft", "energy_above_hull_meV_per_atom": 0, "magnetic_order": "none"}, "notes_on_the_results": {"notes": ["Without the coupling, neither edge is a threefold level that lies clear of the other bands, so no split-off energy is given."]}, "run_times": {"this_property": ["r²SCAN single point, 2 runs (8 atoms): 9 s (72 k-points) and 9 s (243 k-points) on 4 vCPUs (Intel Xeon).", "r²SCAN single point with band energies, 2 runs (8 atoms, 72 k-points): 14 s (bands at 18 k-points) and 18 s (bands at 47 k-points) on 4 vCPUs (Intel Xeon).", "r²SCAN+SOC single point with band energies (8 atoms, 72 k-points, with a search for the band edges over many further k-points): 10 s on 16 vCPUs (Intel Xeon).", "Together these used 6.0 vCPU-minutes."]}}